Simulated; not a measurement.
{"property": "migration barrier of a dopant or an impurity", "host": "ZnS", "host_structure": "zinc-blende", "guest": "Be", "defect": "interstitial Be", "charge": 2, "unpaired_electrons": 0, "choice_of_charge": "Only this charge was tried. It needn't be the stable one at a given Fermi level.", "definition": "The highest point of the lowest path that was found on which the guest can travel without end in at least one direction, counted from the defect's lowest form (a form is a relaxed local minimum), at a fixed charge and spin. As for diffusion in equilibrium, the path needn't pass through that form, though a guest that starts there has to get out of it first. The guest may take a host atom's site while that atom stays beside it (within 3.3 Å for the lowest form, unless the path has a lower one, and about 4.7 Å on the way, or 0.3 Å more in the larger cell). It leaves out the energy to form the defect, and any trapping at others.", "method": "Plane-wave PAW DFT in our DFT code, on the host's r²SCAN lattice, with the supercell fixed and all atoms free. Forms were relaxed from many starts and joined by climbing-image elastic bands, in r²SCAN at 420 eV, in 64 sites with 2×2×2 k-points. The search then went on from its low forms and hops in 216 sites with one mean-value k-point. In all it took 65 relaxations and 51 bands in r²SCAN. r²SCAN's barrier is from single points on the deciding structures, at 520 eV with 2×2×2 k-points. HSE06's adds to each of those the change from r²SCAN to HSE06 in the 64-site cell, where both relaxed the forms and the bands. HSE06 had no search of its own. The barrier has no spin polarisation. Single points at 420 eV, with the searches' k-points, then tested the lowest form and the highest saddle against r²SCAN's triplet and, if that lay under 2.5 eV above, against a start with opposite spins. Warnings about magnetism can come from those. A charged cell has a uniform background, and no correction, which would nearly cancel in a barrier. There is no zero-point, thermal, spin–orbit or added dispersion term.", "known_errors": "Against measured barriers of interstitials, r²SCAN missed 13 in covalent semiconductors, mostly silicon, by 0.11 eV on average (at worst 0.75 too low); 5 of H, Li and He in TiO₂, SnO₂ and In₂O₃ by 0.42 eV on average (at worst 1.15 too low); and 10 loosely measured ones, most in nitrides, by 0.43 eV on average (at worst 1.15 too low). HSE06 did about as well. None was of a halogen or in HfO₂, ZrO₂ or Al₂O₃, and a measured barrier can include trapping or be along a harder direction. The search can miss a lower form or path. A second one, with other random starts and twice the effort, moved 3 of 97 barriers by over 0.1 eV. VASP, on the same structures, came within 0.02 eV of 18 r²SCAN barriers of closed-shell defects in hosts with a gap, on average, and 0.11 at worst.", "migration_barrier_eV": {"r2SCAN": 1.29, "HSE06": 1.35}, "r2SCAN_barrier_is_for_travel": "in all three dimensions", "directions": {"about": "These are r²SCAN's as relaxed, and those by extent count from form A. Directions and planes are in the conventional cell, and stand for their equivalents, which together may span more dimensions than one path does. All but the lowest had a lighter search, and so are upper bounds.", "r2SCAN_barriers_by_extent_of_travel_eV": {"in all three dimensions": 1.3}}, "path": {"about": "Structures and energies here are r²SCAN's as relaxed, before the final single points, and energies count from form A. A letter stands for all of a form's copies by symmetry, and a hop may be taken either way. Up to five of the lowest forms are listed, with those on the path. Other atoms than those named may lie well off their sites.", "forms": {"A": {"r2SCAN_energy_eV": 0.0, "is": "Be between the sites. Nearest to the guest are 4 S at 2.18 Å."}, "B": {"r2SCAN_energy_eV": 0.31, "is": "Be on a site of Zn, with a displaced Zn atom 2.8 Å from it. Nearest to the guest are 4 S at 2.10 to 2.26 Å."}, "C": {"r2SCAN_energy_eV": 0.9, "is": "Be on a site of Zn, with a displaced Zn atom 2.5 Å from it. Nearest to the guest are 4 S at 2.04 to 2.23 Å and 1 Zn at 2.47 Å."}, "D": {"r2SCAN_energy_eV": 1.26, "is": "Be between the sites. Nearest to the guest are 3 S at 2.12 Å and 1 Zn at 2.19 Å."}}, "hops": [{"hop": 1, "between": ["A", "B"], "largest_moves": "Zn by 2.7 Å and Be by 2.7 Å", "r2SCAN_energies_along_it_eV": [0.0, 0.43, 1.3, 1.07, 1.0, 0.88, 0.59, 0.31], "is_the_highest": true}], "a_sequence_of_hops_that_repeats": [1, 1], "at_the_highest_saddle": "Nearest to the guest are 2 S at 1.96 to 2.02 Å and 1 Zn at 2.38 Å."}, "r2SCAN_as_relaxed_by_sites_in_the_supercell_eV": {"64": 1.25, "216": 1.3, "64, for the larger cell's form and saddle": 1.25}, "structures": {"about": "The cells are the host's r²SCAN ones. The atoms are those within 4.5 Å of the guest, in Å from it, as r²SCAN relaxed them. The saddle needn't lie beside the lowest form.", "space_group": "F-43m (216)", "conventional_cell_ang": [[5.389, 0.0, 0.0], [0.0, 5.389, 0.0], [0.0, 0.0, 5.389]], "supercell_ang": [[0.0, -16.167, 0.0], [-16.167, 0.0, 0.0], [0.0, 0.0, -16.167]], "lowest_form": ["Be 0.00 0.00 0.00", "S -1.26 1.26 1.26", "S -1.26 -1.26 -1.26", "S 1.26 -1.26 1.26", "S 1.26 1.26 -1.26", "Zn 0.00 2.86 0.00", "Zn 0.00 0.00 -2.86", "Zn 2.87 0.00 0.00", "Zn -2.87 0.00 0.00", "Zn 0.00 0.00 2.87", "Zn 0.00 -2.87 0.00"], "highest_saddle": ["Be 0.00 0.00 0.00", "S -0.18 1.81 -0.74", "S -0.09 -0.77 1.87", "Zn 2.00 0.23 1.27", "S 2.44 -0.82 -0.69", "Zn -1.56 0.52 -2.22", "Zn -1.57 -2.37 0.56", "S -2.77 -0.84 -0.71", "Zn 1.14 -2.29 -2.14", "S -0.14 -0.85 -3.43", "Zn -1.52 3.22 0.67", "S -0.12 -3.61 -0.72", "Zn -1.52 0.59 3.37", "S -2.85 1.86 1.99", "Zn 1.29 3.21 -2.10", "S 2.78 2.02 2.20", "Zn -4.18 0.50 0.64", "Zn 1.36 -2.33 3.44", "Zn 3.92 0.53 -2.06"]}, "warnings_in_any_run_including_those_set_aside": {"cutoff_below_recommended": "The cutoff of 420 eV is below the recommended 500 eV.", "neb_end_point": "The last end point is at least 0.980 eV higher than another geometry on the same side of the energy maximum, so the barrier from this end point is underestimated.", "lost_moment": "An atom or the cell lost its initial magnetic moment."}, "run_times": ["a first look at one charge, with several r²SCAN relaxations side by side, in our DFT code (65 atoms): 275 s on 16 vCPUs (AMD EPYC).", "a stretch of the search, which is many r²SCAN relaxations and elastic bands, in our DFT code, 3 runs (65 to 217 atoms): 3,703 to 6,411 s each on 16 vCPUs (AMD EPYC).", "r²SCAN single point, in our DFT code, 2 runs (65 atoms): 39 to 44 s each on 16 vCPUs (AMD EPYC).", "r²SCAN single point, at the higher cutoff and on the finer mesh, in our DFT code, 4 runs (217 atoms): 283 to 362 s each on 16 vCPUs (AMD EPYC).", "relaxations in r²SCAN and then in HSE06, in our DFT code (65 atoms): 173 s on 16 vCPUs (AMD EPYC).", "elastic bands in r²SCAN and then in HSE06, with their ends' relaxations, in our DFT code, 3 runs (65 atoms): 745 to 985 s each on 16 vCPUs (AMD EPYC).", "HSE06 single point, in our DFT code (65 atoms): 123 s on 16 vCPUs (AMD EPYC).", "r²SCAN single points that test a closed shell against spin-polarised states, in our DFT code, 3 runs (65 to 217 atoms): 99 to 389 s each on 16 vCPUs (AMD EPYC)."]}